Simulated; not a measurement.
{"formula": "Zr2N2Se", "space_group": "P6_3/mmc", "property": "point defect", "of": {"defect": "As on Se's site"}, "method": {"name": "r²SCAN supercell at one k-point, searched from several starting structures in PBEsol, corrected for its size, and set against HSE06's band edges", "program": "VASP 6.6.1, with our DFT code for the band edges and the permittivity, and pydefect 0.10.1 for the correction", "known_error": "Twenty-four acceptors' levels were 0.26 eV from measured ones on average, and mostly too deep; formation energies were 0.5 eV off for Schottky and Frenkel pairs, nearly all in halides, and a like calculation of neutral oxygen vacancies was 0.8 eV off."}, "notes": ["Charges from +1 to −1 were calculated, in a supercell of 70 atoms whose images lie 9.7 Å apart. There, at one mean-value k-point, away from Γ, VASP relaxed eight defect structures with PBEsol, and then, with r²SCAN, the best at each charge that the defect held. A relaxation stops, often at its first step in the second functional, once it is predicted to gain under 4 meV more in the first or 8 meV in the second, and that gain is counted. One that runs out of steps may have up to 50 meV left. The size correction (after Kumagai and Oba) uses a static permittivity of 21 to 28 by axis."], "caution": "Some of these results are doubtful; see the notes after them.", "structure": {"cell": {"a": 3.653, "c": 13.259}, "sites": [["Zr", "4f", "1/3", "2/3", 0.0982], ["N", "4f", "1/3", "2/3", 0.5658], ["Se", "2b", 0, 0, 0.25]], "relaxed_in": "r²SCAN", "starting_structure": "a calculated one from the Materials Project"}, "values": {"host_band_gap_eV": 1.16, "stable_charges": [1, 0, -1], "transition_levels": [{"charges": "+1/0", "above_valence_band_eV": 0.03, "below_conduction_band_eV": 1.13}, {"charges": "0/-1", "above_valence_band_eV": 0.43, "below_conduction_band_eV": 0.73}], "formation_energy_with_fermi_level_at_valence_band_top_eV": {"+1": 0.64, "0": 0.66, "-1": 1.09}, "formation_energy_with_fermi_level_in_mid_gap_eV": 0.51, "growth_for_these_energies": {"favours_the_defect": "most", "chemical_potentials_from_elements_at_0_K_eV": {"As": 0.0, "Se": -1.65}, "in_equilibrium_with": ["elemental As", "solid ZrN from our own calculations"]}, "unpaired_electrons": {"+1": 0, "0": 1, "-1": 0}}, "ground_state": {"method": "r²SCAN", "program": "our DFT code", "energy_above_hull_meV_per_atom": 0, "magnetic_order": "none"}, "notes_on_the_results": {"notes": ["Aligned by the mean electrostatic potential, HSE06's valence-band top lies 0.34 eV below r²SCAN's, and its conduction-band bottom 0.15 eV above r²SCAN's, whose gap is 0.67 eV with the supercell's settings. Unless it is said below, a deep level stays put while those edges move, so its depth changes by that edge's shift.", "At a charge of −1, it has 6 Zr at 2.87 Å and 6 N at 3.25 Å, where Se had 6 Zr at 2.92 Å and 6 N at 3.23 Å. At a charge of 0, with one unpaired electron and 37% of the atoms' spin on one As, it has 6 Zr at 2.85 to 2.96 Å and 6 N at 3.20 to 3.29 Å, where Se had 6 Zr at 2.92 Å and 6 N at 3.23 Å. At a charge of +1, it has 6 Zr at 2.85 to 3.07 Å and 6 N at 3.14 to 3.33 Å, where Se had 6 Zr at 2.92 Å and 6 N at 3.23 Å.", "The following capture's numbers are only for information, and aren't settled, since its level may in truth be shallow. At a charge of 0 the defect can capture an electron from the conduction-band bottom, which frees 0.73 eV. The atoms then move, by 1.7 amu^½ Å in mass-weighted distance, and give 0.29 eV to phonons, so the emission peaks at 0.44 eV. Of that relaxation, 0.11 eV is the correction for the cell's size, mostly for the ions' polarisation beyond it. The motion and its forces are only those within the cell. By the forces that set off that motion, the phonons' mean energy is 41 meV, and so the Huang–Rhys factor is 7.1. That makes the band 0.26 eV wide at half its height in the cold, and 0.32 eV at 300 K. The two states' parabolas cross 0.16 eV up, which is the classical barrier to capture without light. Any error in HSE06's gap passes into these energies.", "N₂ is taken as no richer than at 1000 K and 1 bar, and all else is at 0 K. With the Fermi level less than 0.07 eV below the conduction-band bottom its energy is below zero, so it would form until it had pushed the Fermi level back.", "The level (+1/0) lies inside r²SCAN's own valence band, and would leave the gap if it moved with that edge to HSE06's. The depth of the level (0/−1) is nearly all the valence-band top's move to HSE06's and the size correction, so it may in truth be shallow. The level (+1/0) lies so near the valence-band top that the charge +1 may not be stable. Only the nearest neighbours are listed, so longer bonds may be left out.", "The remaining notes are on the crystal's structure and ground state.", "Learned potentials relaxed some other structures of this formula and put them higher, and DFT didn't calculate them, so one may still be lower.", "At its size, the gap in r²SCAN is typically 20 to 40% too narrow, by our tests, and can be under half the real one."]}, "run_times": {"this_property": ["Our DFT code, r²SCAN single point (10 atoms, 98 k-points): 6 s on 4 vCPUs (Intel Xeon Platinum 8488C).", "Our DFT code, HSE06 single point with band energies (10 atoms, 128 k-points, bands at 1 k-point): 42 s on 16 vCPUs (Intel Xeon).", "Our DFT code, r²SCAN single point with band energies (10 atoms, 192 k-points, bands at 4 k-points): 6 s on 4 vCPUs (Intel Xeon).", "Our DFT code, r²SCAN DFPT Γ-point phonons, permittivity and Born charges with their ground state (10 atoms, 128 k-points, further k-points of its own for the field's response): 19 s on 16 vCPUs (AMD EPYC).", "pydefect, finite-size charge corrections, 17 runs: 2 to 3 s each on 4 vCPUs (AMD EPYC), summing to 48 s.", "Its runs, timed or not, include those on the perfect crystal, and any on an element, but not those behind its hull of competing phases."]}}